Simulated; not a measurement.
{"formula": "LaFeZn11", "space_group": "C2/m", "property": "Bader charges", "method": {"name": "r²SCAN, with Bader's analysis of the density", "program": "our DFT code", "known_error": "In our tests on over 100 crystals, our DFT code's and VASP's mean charges of an element differed by 0.01 e in the median, and by about 0.3 e at most, in perchlorates, where our DFT code's match a calculation with all the electrons."}, "notes": ["Sites are numbered by element in the order of the structure's list, and are given only where an element's atoms differ by 0.05 e or more.", "A Bader charge is not an oxidation state: in a salt it's usually smaller, and in an alloy it also counts how the atoms share the space.", "Our own script averages the atoms' charges, and gives any maximum of the density on a bond between two like atoms of a non-metal or metalloid to those atoms.", "Electrons between the atoms, as in an electride, count as an atom's unless the density has a maximum there.", "The remaining notes are on the crystal's structure and ground state.", "r²SCAN puts the magnetic metals Cr, Fe and Co too low in energy beside many of their compounds, so one that has been made can seem unstable, most of all where that element is among its competing phases.", "r²SCAN can give a metal moments that are too large, or that the real one lacks, and can choose the wrong order."], "structure": {"cell": {"a": 5.032, "b": 12.685, "c": 6.808, "beta": 111.11}, "sites": [["La", "2a", 0, 0, 0], ["Fe", "2d", 0, 0.5, 0.5], ["Zn", "2c", 0, 0, 0.5], ["Zn", "4e", 0.25, 0.25, 0], ["Zn", "8j", 0.1093, 0.3868, 0.2305], ["Zn", "8j", 0.1909, 0.1763, 0.3589]], "relaxed_in": "r²SCAN", "starting_structure": "a calculated one from the Alexandria database"}, "values": {"mean_charges_e": {"La": 1.38, "Fe": 0.0, "Zn": -0.13}, "charges_of_unlike_sites_e": {"Zn1": -0.16, "Zn2": -0.17, "Zn3": -0.17, "Zn4": -0.05}, "mean_basin_volumes_Å3": {"La": 21.7, "Fe": 13.7, "Zn": 15.2}}, "ground_state": {"method": "r²SCAN", "program": "our DFT code", "energy_above_hull_meV_per_atom": 74, "magnetic_order": "antiferromagnetic"}, "run_times": {"this_property": ["Our DFT code, r²SCAN single point with Bader charges (26 atoms, 240 k-points, spin-polarised): 2.0 min on 16 vCPUs (AMD EPYC)."]}}